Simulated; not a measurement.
{"formula": "Hg2ZnO3", "space_group": "Cmc2_1", "property": "Seebeck coefficient against doping and temperature", "of": {"carriers": "holes"}, "method": {"name": "Boltzmann equation at a constant relaxation time, on HSE06's bands with spin–orbit coupling, as our own script fitted them to its levels and r²SCAN's", "program": "The DFT code and BoltzTraP2 26.3.1", "known_error": "In our tests on five undoped semimetals at 300 K, it had the wrong sign in two, and missed the measured coefficients by 8 to 79 μV/K, while it gave another, Fe₂VAl, a false gap of about 1 eV. In later tests with the DFT code on ScAs and WSi₂, whose bands overlap by over 1 eV, it had the right signs, and missed their small coefficients by up to 7 μV/K. In our tests on 16 doped crystals with gaps under 1 eV in r²SCAN, it missed 66 measured coefficients by 20 μV/K in the median, and nine in ten by under 70."}, "notes": ["BoltzTraP2 interpolated the bands from 205 k-points that symmetry leaves distinct, and misses further points near the edges by about 1 meV.", "The undoped values hang on the gap, and the coefficient above all on the assumption that electrons and holes have the same relaxation time.", "Each mass is that of one parabolic band with as many holes and the same conductivity or Seebeck coefficient. Those are of the holes alone, and count the undoped crystal's own among them.", "The values without an axis are for grains of all orientations side by side.", "While one sign of carrier conducts, the coefficient depends on how the relaxation time changes with energy, and not on its length. The second set of values has scattering in proportion to the density of states, which in doped crystals missed measurements by more, nearly always falling short, and sometimes had the wrong sign.", "Doping only moves the Fermi level in the static crystal's bands, which is crude at 10²¹ per cm³. Phonon drag and polarons are left out, and whether the crystal can be so doped or so heated isn't calculated."], "caution": "Some of these results are doubtful; see the notes after them.", "values": {"net_doping_per_cm3": [1e+18, 1e+19, 1e+20, 1e+21], "seebeck_coefficient_microvolt_per_K": {"300 K": [-59, 220, 130, 58], "600 K": [-91, -40, 188, 108], "900 K": [-78, -63, 125, 145]}, "seebeck_coefficient_with_scattering_by_density_of_states_microvolt_per_K": {"300 K": [-203, -201, 58, 21], "600 K": [-127, -152, -176, 34], "900 K": [-91, -103, -168, -26]}, "seebeck_coefficient_by_axis_microvolt_per_K": {"a": {"300 K": [-60, 238, 147, 50], "600 K": [-79, -24, 193, 101], "900 K": [-63, -47, 138, 140]}, "b": {"300 K": [-54, 217, 118, 64], "600 K": [-95, -45, 188, 116], "900 K": [-78, -64, 128, 153]}, "c": {"300 K": [-64, 189, 108, 66], "600 K": [-110, -68, 173, 109], "900 K": [-107, -96, 85, 141]}}, "conductivity_over_relaxation_time_1e18_per_ohm_m_s": {"300 K": [0.31, 0.44, 2.9, 18], "600 K": [1.7, 1.4, 2.5, 18], "900 K": [3.6, 3.3, 3.1, 17]}, "conductivity_over_relaxation_time_by_axis_1e18_per_ohm_m_s": {"a": {"300 K": [0.39, 0.54, 4.1, 24], "600 K": [2.2, 1.9, 3.6, 24], "900 K": [4.5, 4.1, 4.2, 23]}, "b": {"300 K": [0.35, 0.52, 3.3, 21], "600 K": [2.0, 1.6, 2.8, 21], "900 K": [4.3, 3.9, 3.6, 20]}, "c": {"300 K": [0.18, 0.25, 1.3, 8.6], "600 K": [0.97, 0.78, 1.2, 8.3], "900 K": [2.2, 2.0, 1.6, 7.8]}}, "undoped_seebeck_coefficient_microvolt_per_K": {"300 K": -106, "600 K": -95, "900 K": -79}, "undoped_seebeck_coefficient_with_scattering_by_density_of_states_microvolt_per_K": {"300 K": -186, "600 K": -124, "900 K": -90}, "undoped_seebeck_coefficient_by_axis_microvolt_per_K": {"a": {"300 K": -108, "600 K": -83, "900 K": -65}, "b": {"300 K": -104, "600 K": -98, "900 K": -79}, "c": {"300 K": -108, "600 K": -113, "900 K": -108}}, "undoped_conductivity_over_relaxation_time_1e18_per_ohm_m_s": {"300 K": 0.35, "600 K": 1.8, "900 K": 3.7}, "undoped_conductivity_over_relaxation_time_by_axis_1e18_per_ohm_m_s": {"a": {"300 K": 0.45, "600 K": 2.3, "900 K": 4.5}, "b": {"300 K": 0.4, "600 K": 2.1, "900 K": 4.3}, "c": {"300 K": 0.2, "600 K": 1.0, "900 K": 2.2}}, "undoped_carriers_of_each_sign_per_cm3": {"300 K": 1.5e+18, "600 K": 8.1e+18, "900 K": 1.9e+19}, "fermi_level_below_the_valence_band_top_eV": {"300 K": [-0.08, -0.04, 0.04, 0.21], "600 K": [-0.14, -0.11, -0.01, 0.19], "900 K": [-0.21, -0.18, -0.07, 0.16]}, "conductivity_mass_in_electron_masses": {"300 K": [0.75, 0.77, 0.97, 1.6], "600 K": [1.1, 1.1, 1.2, 1.6], "900 K": [1.4, 1.4, 1.4, 1.7]}, "seebeck_mass_in_electron_masses": {"300 K": [1.1, 1.1, 1.1, 2.0], "600 K": [1.3, 1.3, 1.4, 2.0], "900 K": [1.6, 1.6, 1.6, 2.0]}, "highest_power_factor_over_relaxation_time_1e10_W_per_m_K2_s": {"300 K": 5.9, "600 K": 21, "900 K": 36}, "doping_at_that_power_factor_per_cm3": {"300 K": 1e+21, "600 K": 1e+21, "900 K": 1e+21}, "seebeck_coefficient_at_that_power_factor_microvolt_per_K": {"300 K": 58, "600 K": 108, "900 K": 145}, "with_a_coefficient_of_at_least_100_microvolt_per_K": {"highest_power_factor_over_relaxation_time_1e10_W_per_m_K2_s": {"300 K": 5.2}, "doping_at_that_power_factor_per_cm3": {"300 K": 6e+19}, "seebeck_coefficient_at_that_power_factor_microvolt_per_K": {"300 K": 160}}, "gap_of_these_bands_eV": 0.08}, "structure": {"cell": {"a": 10.633, "b": 6.261, "c": 5.542}, "sites": [["Hg", "8b", 0.161, 0.1674, 0], ["Zn", "4a", 0, 0.3431, 0.484], ["O", "4a", 0, 0.3736, 0.1298], ["O", "8b", 0.1503, 0.1827, 0.5757]], "relaxed_in": "r²SCAN", "starting_structure": "a calculated one from the Alexandria database"}, "ground_state": {"method": "r²SCAN", "program": "dft", "energy_above_hull_meV_per_atom": 115, "magnetic_order": "none"}, "notes_on_the_results": {"notes": ["The bands are r²SCAN's, corrected by a fit to HSE06's own levels at 62 k-points. Near the edges the fit misses a point that is left out of it by about 25 meV, on average.", "The bands have a gap of 0.08 eV, against a gap of 0.03 eV in r²SCAN with spin–orbit coupling. A narrow gap or an overlap can change much with the method, and these results with it. HSE06 was made self-consistent on a thin k-mesh, which can widen a narrow gap by about 0.05 eV.", "Within 0.3 eV of their top, the valence bands have maxima at a point near k = (0.03, 0, 0.15) (one valley, in one spin–orbit branch), at a point near k = (0, 0, 0.15) (2 valleys, in one spin–orbit branch) and at a point near k = (0, 0, 0.12) (2 valleys, 0.14 eV lower). Here k is in the reciprocal axes of the conventional cell. Near the valence band's top the fit misses one of HSE06's own levels by 99 meV, so a valley there may be only the fit's, and the holes' masses and coefficients may be well off. Near the conduction band's bottom the fit misses one of HSE06's own levels by 37 meV. Valleys with a barrier of under 15 meV between them count as one. Where the coupling parts the spins, a valley that is named for a point may lie beside it.", "If the real crystal has a gap, even HSE06 may leave it too narrow or closed, since the structure was relaxed without one, which can move the bonds that set it.", "The undoped crystal's own electrons and holes change the coefficient by 10 μV/K or more up to 10¹⁹ per cm³ at 300 K, up to 10²⁰ at 600 K and up to 10²⁰ at 900 K, and the second set's often at heavier doping and lower temperature too. Those values, of which some even have their sign reversed, hang on the gap, and on giving electrons and holes the same relaxation time.", "The highest power factor is sought among the dopings of 10¹⁷ to 10²¹ per cm³ that give the coefficient the carriers' own sign, and leave the Fermi level within 0.5 eV of the gap. At 300, 600 and 900 K it is still rising at one of those limits. At 300 K its coefficient is under 100 μV/K in size, so the carriers' own conduction of heat would leave a poor thermoelectric.", "The remaining notes are on the crystal's structure and ground state.", "The ground state's bands, in r²SCAN, touch or overlap only slightly, and that functional can close a real gap."]}, "run_times": {"this_property": ["r²SCAN+SOC single point with band energies, 7 runs (12 atoms, 288 k-points): from 15 s (bands at 4 k-points) to 45 s (bands at 70 k-points) on 16 vCPUs (AMD EPYC), summing to 3.7 min.", "Gaussian-process model of a hybrid's correction to the bands, 5 runs: 2 to 3 s each on 4 vCPUs (AMD EPYC), summing to 12 s.", "HSE06+SOC single point with band energies, 4 runs (12 atoms, 3×3×3 k-mesh, light settings): from 99 s (bands at 12 k-points) to 3.1 min (bands at 18 k-points) on 16 vCPUs (AMD EPYC), summing to 9.0 min.", "BoltzTraP2, band interpolation and Boltzmann transport (12 atoms, 14 bands, 205 irreducible k-points): 16 s on 4 vCPUs (AMD EPYC).", "BoltzTraP2, band interpolation and search for valleys (12 atoms, 14 bands, 205 irreducible k-points): 10 s on 4 vCPUs (AMD EPYC).", "Together these used 3.4 vCPU-hours."]}}